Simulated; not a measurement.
{"formula": "Ti2TaRh5", "space_group": "Pbam", "property": "relaxed structure and formation energy", "method": {"name": "r²SCAN", "program": "dft", "known_error": "On alloys and other crystals with few anions or none in our tests, it missed measured formation enthalpies by 0.05 eV per atom and volumes by 1.5% on average. Its competing phases and elements may have used any of our builds. Put on one zero, their energies agreed within 0.13 meV per atom in nine of ten, but about one magnetic run in fifty ended in another state."}, "notes": ["A learned potential took the relaxation's first steps, and DFT finished it. No distortion of lower symmetry was looked for, except any that an order of spins or orbitals brings, so the crystal may be unstable against one.", "The values with spin–orbit coupling rest on a further run, with no atom moved. All the others leave it out.", "The hull is built from a list of measured and predicted phases of these elements, in the same method. Most of those were relaxed by a learned potential and then loosely by DFT, which in a few left the potential's cell as it was.", "In our tests the cohesive energies of 22 transition metals missed by 0.4 eV per atom on average, and a compound carries its elements' errors in proportion.", "The states at the Fermi level are averaged over about 0.1 eV.", "A label such as Rh1 counts that element's sites, in the structure's order.", "The formation energy is relative to ω-Ti (lower in r²SCAN than its usual form), bcc Ta and fcc Rh.", "Our list of phases has no other structure of this formula, so none was compared."], "structure": {"cell": {"a": 5.408, "b": 10.557, "c": 4.144}, "sites": [["Ti", "4g", 0.1622, 0.3539, 0], ["Ta", "2b", 0, 0, 0.5], ["Rh", "2d", 0, 0.5, 0.5], ["Rh", "4g", 0.1909, 0.1077, 0], ["Rh", "4h", 0.1015, 0.7632, 0.5]], "relaxed_in": "r²SCAN", "before_relaxation": {"source": "a calculated one from the Alexandria database", "space_group": "Pbam", "cell": {"a": 5.454, "b": 10.673, "c": 4.154}, "sites": [["Ti", "4g", 0.1651, 0.354, 0], ["Ta", "2b", 0, 0, 0.5], ["Rh", "2d", 0, 0.5, 0.5], ["Rh", "4g", 0.1938, 0.1081, 0], ["Rh", "4h", 0.0932, 0.7621, 0.5]]}}, "values": {"formation_energy_eV_per_atom": -0.745, "energy_above_hull_meV_per_atom": 17, "cohesive_energy_eV_per_atom": 6.31, "band_gap_eV": 0.0, "states_at_fermi_level_per_eV_per_atom": 0.33, "unenhanced_sommerfeld_coefficient_mJ_per_K2_per_mol_of_atoms": 0.77, "density_g_per_cm3": 11.11, "volume_Å3_per_atom": 14.79, "magnetic_order": "none", "formation_energy_with_spin_orbit_eV_per_atom": -0.745, "band_gap_with_spin_orbit_eV": 0.0, "states_at_fermi_level_with_spin_orbit_per_eV_per_atom": 0.33, "dimensions_of_bonding": 3, "is_polar": false, "nearest_neighbours_Å": {"Ta–Rh": 2.56, "Ti–Rh": 2.58}, "neighbours": {"Ti": "10 Rh at 2.58 to 2.89 Å and 2 Ta at 3.16 Å", "Ta": "8 Rh (2 at 2.56, 4 at 2.58 and 2 at 2.70 Å) and 4 Ti at 3.16 Å", "Rh1": "2 Ta at 2.70 Å, 4 Ti at 2.73 Å and 6 Rh (2 at 2.83 and 4 at 2.89 Å)", "Rh2": "2 Ta at 2.58 Å, 4 Ti at 2.58 to 2.89 Å and 7 Rh at 2.87 to 3.07 Å", "Rh3": "1 Ta at 2.56 Å, 4 Ti (2 at 2.62 and 2 at 2.80 Å) and 7 Rh at 2.72 to 2.94 Å"}, "shortest_distances_of_other_pairs_Å": {"Ti–Ti": 3.48}, "lowest_mixture_of_other_formulas": [{"formula": "TaRh2", "space_group": "I4_1/amd", "share_of_atoms": 0.375, "formation_energy_eV_per_atom": -0.633, "structure_is_from": "our own calculations"}, {"formula": "Ti3Rh5", "space_group": "Pbam", "share_of_atoms": 0.333, "formation_energy_eV_per_atom": -0.838, "structure_is_from": "the Materials Project"}, {"formula": "Ti3Rh4", "space_group": "P-1", "share_of_atoms": 0.292, "formation_energy_eV_per_atom": -0.841, "structure_is_from": "our own calculations"}], "energy_above_that_mixture_meV_per_atom": 17}, "notes_on_the_results": {"notes": ["No lower state came from starting with parallel or opposed spins."]}, "run_times": {"relaxation_and_ground_state": ["The learned potential PET-MAD, first guess at the structure, which DFT may not use (16 atoms): 15 s on 4 vCPUs (Intel Xeon).", "r²SCAN single point, 5 runs (16 atoms): from 15 s (140 k-points, light settings) to 37 s (48 k-points, spin-polarised) on 4 vCPUs, summing to 1.9 min.", "r²SCAN single point, 9 runs: from 9 s (16 atoms, 140 k-points, spin-polarised, light settings) to 55 s (32 atoms, 96 k-points, spin-polarised, light settings) on 16 vCPUs (AMD EPYC), summing to 3.8 min.", "r²SCAN relaxation (16 atoms, 168 k-points, 4 steps): 15 s on 16 vCPUs (AMD EPYC).", "r²SCAN single point with band energies (16 atoms, 192 k-points, bands at 183 k-points): 23 s on 16 vCPUs (AMD EPYC).", "r²SCAN single point with density of states (16 atoms, 108 k-points, 864-point k-mesh for the density of states): 19 s on 16 vCPUs (AMD EPYC).", "r²SCAN+SOC single point with density of states (16 atoms, 108 k-points, 864-point k-mesh for the density of states): 68 s on 16 vCPUs (AMD EPYC).", "Together these used 1.7 vCPU-hours."]}}